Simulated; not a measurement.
{"material": "Fm-3m Al(111) on P-3m1 PdTe₂(0001)", "family": "joints between two conductors", "design": {"substrate": "PdTe2", "film": "Al", "fit": 1}, "method": "One abrupt interface between two stoichiometric slabs in vacuum, at 0 K, with the film strained to the substrate. Indices are on the axes of each space group's standard setting. Each crystal was relaxed beforehand in r²SCAN+rVV10 in VASP. The learned potential PET-MAD ranked its faces and endings, and with D3 chose the arrangement, and but for magnetic metals and some other magnets set the film's thinning and inner displacements and each slab's far face, which DFT holds as they are. r²SCAN+rVV10 in our DFT code (PAW, 480 eV, dipole correction) relaxed up to 6 Å on each side of the interface, and the same atoms of each slab alone, for up to three pairs of endings. The values are those of the pair with the highest work of separation less the cost of its two cuts, which is the potential's less what the bare slabs gain in DFT.", "check_against_measurements": {"summary": "The works were compared with published values for 30 pairs. The 6 pairs of solid elements, whose values rest on estimated surface energies, were 0.27 J/m² off (root mean square), but the 24 of a metal on a carbide, nitride or boride, mostly measured as liquid drops and then raised by 28% (the median by which the solid metals' calculated surface energies exceed their liquids' measured surface tensions), were 1.3 J/m² too high on average, and their differences hardly beat predicting none (1.15 against 1.26 J/m²). The work functions of 41 faces, nearly all of elements, were 0.31 eV off, and 0.11 eV too low on average. Works between other compounds, and the distance, are unchecked. About a fifth of the library was added after this comparison: most of its magnets, ordered alloys and semimetals, every crystal of over 24 atoms, and those with Pr, Nd or a noble gas.", "properties": {"work of separation": {"bar": "missed, with an error in a change of 1.18 J/m², against a bar of 0.45 and 1.44 for predicting no change", "least_change_taken_as_resolved": "1.45 J/m²"}, "contact potential": {"bar": "missed, with an error in a change of 0.41 eV, against a bar of 0.30 and 0.82 for predicting no change", "least_change_taken_as_resolved": "0.45 eV"}}}, "warnings": ["Nothing tests how far the two crystals would react in time, or whether this interface could be grown. Other faces, endings or oxygen contents can give very different values."], "substrate": {"formula": "PdTe2", "space_group": "P-3m1", "lattice_lengths_A": [4.056, 4.056, 5.169], "face": "(0001)", "cells_in_the_ending": 1, "outer_planes_before_relaxing": "Te, Pd at 1.4 Å, Te at 2.7 Å", "on_the_relaxed_bare_face": "each element's outermost atom lies at a depth of 0.0 Å for Te and 1.4 Å for Pd", "bare_work_function_eV": 4.88}, "film": {"formula": "Al", "space_group": "Fm-3m", "lattice_lengths_A": [3.978, 3.978, 3.978], "face": "(111)", "cells_in_the_ending": 1, "outer_planes_before_relaxing": "Al, Al at 2.3 Å", "note": "The lattice lengths are the unstrained crystal's, and the bare levels the strained film's.", "bare_work_function_eV": 4.08}, "fit": "19 cells of Al(111) on 9 of PdTe₂(0001), with [5-3-2] along [11-20], in 128.2 Å² and 195 atoms; the film is strained by −0.8% and −0.8% in the plane and +0.8% along its normal", "values": {"work_of_separation_J_per_m2": 1.06, "shortest_distance_across_A": 2.72, "contact_potential_eV": -0.8}, "standard_errors": {}, "definitions": {"work_of_separation_J_per_m2": "The energy to part the interface into two relaxed slabs, with the film still strained.", "shortest_distance_across_A": "The shortest distance between an atom of the substrate and one of the film.", "contact_potential_eV": "The film's work function less the substrate's, on the bare faces that join."}, "search": ["the learned potential PET-MAD, with D3's dispersion, relaxed 32 placings, and has a work of separation of 1.18 J/m² for this one", "PdTe₂ ends, before relaxing and in one cell of its face, in Te, Pd at 1.4 Å, Te at 2.7 Å"], "other_endings": [], "bonding": "shortest distance across 2.72 Å (Al–Te, the film's atom first); contacts within 1.17 times their covalent radii and 0.7 Å of both atoms' shortest: Al–Te 10.9 per nm² at 2.72–3.01 Å", "structure": {"cell_A": [[12.167, 0.0, 0.0], [-6.084, 10.537, 0.0], [0.0, 0.0, 40.32]], "symbols": "Te Pd Te Te Pd Te Te Pd Te Te Pd Te Te Pd Te Te Pd Te Te Pd Te Te Pd Te Te Pd Te Te Pd Te Te Pd Te Te Pd Te Te Pd Te Te Pd Te Te Pd Te Te Pd Te Te Pd Te Te Pd Te Te Pd Te Te Pd Te Te Pd Te Te Pd Te Te Pd Te Te Pd Te Te Pd Te Te Pd Te Te Pd Te Al Al Al Al Al Al Al Al Al Al Al Al Al Al Al Al Al Al Al Al Al Al Al Al Al Al Al Al Al Al Al Al Al Al Al Al Al Al Al Al Al Al Al Al Al Al Al Al Al Al Al Al Al Al Al Al Al Al Al Al Al Al Al Al Al Al Al Al Al Al Al Al Al Al Al Al Al Al Al Al Al Al Al Al Al Al Al Al Al Al Al Al Al Al Al Al Al Al Al Al Al Al Al Al Al Al Al Al Al Al Al Al Al Al", "substrate_atoms": 81, "positions_from_the_learned_potential_A": [[2.03, 1.17, 6.58], [6.08, 10.54, 7.94], [-0.0, 2.34, 9.29], [2.03, 1.17, 11.75], [0.0, 0.0, 13.12], [0.0, 2.34, 14.48], [1.99, 1.17, 16.82], [0.01, 0.02, 18.26], [0.01, 2.44, 19.8], [-0.0, 4.68, 6.58], [10.14, 3.51, 7.94], [-2.03, 5.85, 9.29], [0.0, 4.68, 11.75], [-2.03, 3.51, 13.12], [-2.03, 5.85, 14.48], [-0.03, 4.68, 16.82], [10.12, 3.5, 18.26], [-2.1, 5.86, 19.71], [-2.03, 8.2, 6.58], [8.11, 7.02, 7.94], [-4.06, 9.37, 9.29], [-2.03, 8.2, 11.75], [-4.06, 7.02, 13.12], [-4.06, 9.37, 14.48], [-2.03, 8.19, 16.83], [-4.05, 7.04, 18.18], [-4.02, 9.42, 19.72], [6.08, 1.17, 6.58], [-2.03, 10.54, 7.94], [4.05, 2.34, 9.29], [6.08, 1.17, 11.75], [4.06, -0.0, 13.12], [4.06, 2.34, 14.48], [6.1, 1.14, 16.82], [-2.02, 10.53, 18.19], [4.07, 2.35, 19.49], [4.05, 4.68, 6.58], [2.03, 3.51, 7.94], [2.02, 5.85, 9.29], [4.06, 4.68, 11.75], [2.03, 3.51, 13.12], [2.03, 5.85, 14.48], [4.05, 4.68, 16.71], [2.01, 3.51, 18.15], [2.03, 5.85, 19.49], [2.03, 8.2, 6.58], [-0.0, 7.02, 7.94], [-0.0, 9.37, 9.29], [2.03, 8.2, 11.75], [0.0, 7.02, 13.12], [0.0, 9.37, 14.48], [2.05, 8.23, 16.82], [-0.01, 7.02, 18.19], [0.04, 9.31, 19.73], [10.14, 1.17, 6.58], [2.03, 10.54, 7.94], [8.11, 2.34, 9.29], [10.14, 1.17, 11.75], [8.11, -0.0, 13.12], [8.11, 2.34, 14.48], [10.15, 1.17, 16.91], [2.05, 10.52, 18.26], [8.04, 2.3, 19.77], [8.11, 4.68, 6.58], [6.08, 3.51, 7.94], [6.08, 5.85, 9.29], [8.11, 4.68, 11.75], [6.08, 3.51, 13.12], [6.08, 5.85, 14.48], [8.14, 4.65, 16.81], [6.1, 3.5, 18.14], [6.08, 5.86, 19.48], [6.08, 8.2, 6.58], [4.05, 7.02, 7.94], [4.05, 9.37, 9.29], [6.08, 8.2, 11.75], [4.06, 7.02, 13.12], [4.06, 9.37, 14.48], [6.1, 8.22, 16.82], [4.06, 7.04, 18.14], [4.15, 9.3, 19.78], [0.23, 2.8, 33.74], [-1.38, 2.62, 31.42], [-0.42, 1.33, 29.11], [0.22, 2.8, 26.79], [-1.36, 2.63, 24.51], [-0.45, 1.25, 22.24], [5.03, 3.35, 33.74], [3.43, 3.17, 31.42], [4.38, 1.88, 29.11], [5.02, 3.36, 26.79], [3.43, 3.17, 24.46], [4.41, 1.86, 22.15], [2.47, 4.46, 33.74], [0.87, 4.28, 31.42], [1.82, 2.99, 29.11], [2.46, 4.47, 26.79], [0.86, 4.27, 24.48], [1.84, 2.97, 22.13], [-0.09, 5.57, 33.74], [-1.7, 5.39, 31.42], [-0.74, 4.1, 29.11], [-0.1, 5.58, 26.79], [-1.71, 5.4, 24.44], [-0.75, 4.11, 22.11], [9.83, 3.91, 33.74], [8.23, 3.73, 31.42], [9.19, 2.44, 29.11], [9.83, 3.91, 26.79], [8.21, 3.74, 24.48], [9.25, 2.45, 22.24], [7.27, 5.02, 33.74], [5.67, 4.83, 31.42], [6.62, 3.54, 29.11], [7.26, 5.02, 26.79], [5.66, 4.85, 24.47], [6.62, 3.57, 22.13], [4.71, 6.12, 33.74], [3.11, 5.94, 31.42], [4.06, 4.65, 29.11], [4.7, 6.13, 26.79], [3.09, 5.94, 24.46], [4.06, 4.65, 22.12], [2.15, 7.23, 33.74], [0.55, 7.05, 31.42], [1.5, 5.76, 29.11], [2.14, 7.24, 26.79], [0.54, 7.05, 24.51], [1.47, 5.73, 22.15], [-0.41, 8.34, 33.74], [-2.02, 8.16, 31.42], [-1.06, 6.87, 29.11], [-0.42, 8.35, 26.79], [-2.02, 8.17, 24.5], [-1.06, 6.87, 22.17], [-2.97, 9.45, 33.74], [-4.58, 9.27, 31.42], [-3.62, 7.98, 29.11], [-2.98, 9.46, 26.79], [-4.58, 9.28, 24.44], [-3.63, 7.97, 22.16], [-2.65, 6.68, 33.74], [7.91, 6.5, 31.42], [8.87, 5.21, 29.11], [-2.66, 6.69, 26.79], [7.9, 6.51, 24.51], [8.82, 5.2, 22.15], [6.95, 7.79, 33.74], [5.35, 7.61, 31.42], [6.3, 6.32, 29.11], [6.94, 7.8, 26.79], [5.33, 7.62, 24.47], [6.29, 6.35, 22.15], [4.39, 8.9, 33.74], [2.79, 8.72, 31.42], [3.74, 7.43, 29.11], [4.38, 8.9, 26.79], [2.78, 8.71, 24.49], [3.71, 7.41, 22.13], [1.83, 10.01, 33.74], [0.23, 9.83, 31.42], [1.18, 8.54, 29.11], [1.82, 10.01, 26.79], [0.22, 9.82, 24.43], [1.19, 8.49, 22.15], [5.35, 0.58, 33.74], [3.75, 0.4, 31.42], [-1.38, 9.64, 29.11], [5.34, 0.59, 26.79], [3.75, 0.4, 24.52], [-1.4, 9.64, 22.17], [2.79, 1.69, 33.74], [1.19, 1.51, 31.42], [2.14, 0.22, 29.11], [2.78, 1.7, 26.79], [1.19, 1.52, 24.49], [2.15, 0.25, 22.16], [0.55, 0.02, 33.74], [5.03, 10.38, 31.42], [5.98, 9.09, 29.11], [0.54, 0.03, 26.79], [5.01, 10.36, 24.51], [5.98, 9.09, 22.1], [10.15, 1.13, 33.74], [8.55, 0.95, 31.42], [3.42, 10.2, 29.11], [10.15, 1.14, 26.79], [8.52, 0.98, 24.51], [3.36, 10.25, 22.24], [7.59, 2.24, 33.74], [5.99, 2.06, 31.42], [6.94, 0.77, 29.11], [7.58, 2.25, 26.79], [5.99, 2.07, 24.47], [6.93, 0.77, 22.09]], "relaxed_positions_A": [[2.03, 1.17, 6.58], [6.08, 10.54, 7.94], [-0.0, 2.34, 9.29], [2.03, 1.17, 11.75], [0.0, 0.0, 13.12], [0.0, 2.34, 14.48], [1.95, 1.18, 16.85], [-0.01, 0.03, 18.27], [-0.0, 2.42, 19.8], [-0.0, 4.68, 6.58], [10.14, 3.51, 7.94], [-2.03, 5.85, 9.29], [0.0, 4.68, 11.75], [-2.03, 3.51, 13.12], [-2.03, 5.85, 14.48], [-0.04, 4.69, 16.86], [10.11, 3.51, 18.27], [-2.11, 5.85, 19.73], [-2.03, 8.2, 6.58], [8.11, 7.02, 7.94], [-4.06, 9.37, 9.29], [-2.03, 8.2, 11.75], [-4.06, 7.02, 13.12], [-4.06, 9.37, 14.48], [-2.04, 8.21, 16.88], [-4.07, 7.04, 18.2], [-4.02, 9.44, 19.73], [6.08, 1.17, 6.58], [-2.03, 10.54, 7.94], [4.05, 2.34, 9.29], [6.08, 1.17, 11.75], [4.06, 0.0, 13.12], [4.06, 2.34, 14.48], [6.07, 1.17, 16.86], [-2.03, 10.55, 18.2], [4.07, 2.35, 19.51], [4.05, 4.68, 6.58], [2.03, 3.51, 7.94], [2.02, 5.85, 9.29], [4.06, 4.68, 11.75], [2.03, 3.51, 13.12], [2.03, 5.85, 14.48], [4.04, 4.7, 16.73], [2.0, 3.52, 18.16], [2.02, 5.84, 19.5], [2.03, 8.2, 6.58], [-0.0, 7.02, 7.94], [-0.0, 9.37, 9.29], [2.03, 8.2, 11.75], [0.0, 7.02, 13.12], [0.0, 9.37, 14.48], [2.04, 8.26, 16.86], [-0.02, 7.03, 18.2], [0.05, 9.3, 19.73], [10.14, 1.17, 6.58], [2.03, 10.54, 7.94], [8.11, 2.34, 9.29], [10.14, 1.17, 11.75], [8.11, 0.0, 13.12], [8.11, 2.34, 14.48], [10.12, 1.18, 16.95], [2.03, 10.54, 18.28], [8.05, 2.29, 19.79], [8.11, 4.68, 6.58], [6.08, 3.51, 7.94], [6.08, 5.85, 9.29], [8.11, 4.68, 11.75], [6.08, 3.51, 13.12], [6.08, 5.85, 14.48], [8.13, 4.65, 16.85], [6.08, 3.52, 18.17], [6.07, 5.87, 19.51], [6.08, 8.2, 6.58], [4.05, 7.02, 7.94], [4.05, 9.37, 9.29], [6.08, 8.2, 11.75], [4.06, 7.02, 13.12], [4.06, 9.37, 14.48], [6.08, 8.24, 16.86], [4.05, 7.05, 18.17], [4.15, 9.32, 19.8], [0.23, 2.81, 33.83], [-1.38, 2.63, 31.5], [-0.42, 1.34, 29.19], [0.22, 2.82, 26.88], [-1.37, 2.62, 24.58], [-0.44, 1.27, 22.27], [5.03, 3.36, 33.83], [3.43, 3.18, 31.5], [4.38, 1.89, 29.19], [5.02, 3.37, 26.88], [3.42, 3.17, 24.55], [4.38, 1.88, 22.19], [2.47, 4.47, 33.83], [0.86, 4.29, 31.5], [1.82, 3.0, 29.19], [2.46, 4.48, 26.88], [0.86, 4.28, 24.56], [1.83, 2.99, 22.21], [-0.09, 5.58, 33.83], [-1.7, 5.4, 31.5], [-0.74, 4.11, 29.19], [-0.1, 5.59, 26.88], [-1.71, 5.4, 24.53], [-0.75, 4.12, 22.18], [9.83, 3.92, 33.83], [8.23, 3.74, 31.5], [9.18, 2.45, 29.19], [9.82, 3.93, 26.88], [8.22, 3.73, 24.57], [9.24, 2.45, 22.27], [7.27, 5.03, 33.83], [5.67, 4.85, 31.5], [6.62, 3.56, 29.19], [7.26, 5.04, 26.88], [5.66, 4.85, 24.56], [6.6, 3.56, 22.23], [4.71, 6.14, 33.83], [3.11, 5.96, 31.5], [4.06, 4.67, 29.19], [4.7, 6.15, 26.88], [3.09, 5.94, 24.56], [4.05, 4.66, 22.2], [2.15, 7.25, 33.83], [0.54, 7.07, 31.5], [1.5, 5.78, 29.19], [2.14, 7.25, 26.88], [0.53, 7.06, 24.58], [1.49, 5.75, 22.18], [-0.41, 8.36, 33.83], [-2.02, 8.18, 31.5], [-1.06, 6.89, 29.19], [-0.42, 8.36, 26.88], [-2.03, 8.16, 24.58], [-1.05, 6.88, 22.21], [-2.98, 9.47, 33.83], [-4.58, 9.28, 31.5], [-3.62, 7.99, 29.19], [-2.98, 9.47, 26.88], [-4.58, 9.27, 24.52], [-3.63, 7.96, 22.2], [-2.66, 6.69, 33.83], [7.91, 6.51, 31.5], [8.86, 5.22, 29.19], [-2.66, 6.7, 26.88], [7.9, 6.5, 24.57], [8.82, 5.19, 22.2], [6.95, 7.8, 33.83], [5.35, 7.62, 31.5], [6.3, 6.33, 29.19], [6.94, 7.81, 26.88], [5.34, 7.61, 24.56], [6.29, 6.32, 22.18], [4.39, 8.91, 33.83], [2.79, 8.73, 31.5], [3.74, 7.44, 29.19], [4.38, 8.92, 26.88], [2.78, 8.72, 24.57], [3.73, 7.41, 22.23], [1.83, 10.02, 33.83], [0.22, 9.84, 31.5], [1.18, 8.55, 29.19], [1.82, 10.03, 26.88], [0.21, 9.82, 24.52], [1.2, 8.52, 22.2], [5.35, 0.59, 33.83], [3.75, 0.41, 31.5], [-1.38, 9.66, 29.19], [5.34, 0.6, 26.88], [3.74, 0.4, 24.58], [-1.41, 9.65, 22.21], [2.79, 1.7, 33.83], [1.18, 1.52, 31.5], [2.14, 0.23, 29.19], [2.78, 1.71, 26.88], [1.18, 1.51, 24.57], [2.13, 0.25, 22.2], [0.55, 0.04, 33.83], [5.03, 10.39, 31.5], [5.98, 9.1, 29.19], [0.54, 0.05, 26.88], [5.02, 10.36, 24.58], [5.98, 9.08, 22.16], [10.15, 1.15, 33.83], [8.55, 0.97, 31.5], [3.42, 10.21, 29.19], [10.14, 1.15, 26.88], [8.52, 0.97, 24.58], [3.36, 10.24, 22.28], [7.59, 2.26, 33.83], [5.99, 2.07, 31.5], [6.94, 0.78, 29.19], [7.58, 2.26, 26.88], [5.98, 2.06, 24.56], [6.92, 0.77, 22.18]], "largest_force_eV_per_A": 0.012}, "run_times": ["structure search with the learned potential PET-MAD and D3 (195 atoms): 250 s on 16 vCPUs (AMD EPYC).", "r²SCAN+rVV10 relaxation of a slab in our DFT code, 3 runs (81 to 195 atoms): 40 to 524 s each on 16 vCPUs (AMD EPYC).", "r²SCAN+rVV10 single point of a slab in our DFT code, 3 runs (81 to 195 atoms): 51 to 502 s each on 16 vCPUs (AMD EPYC, Intel Xeon)."]}